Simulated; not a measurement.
{"formula": "MgAg2Au6", "space_group": "C2/m", "property": "Bader charges", "method": {"name": "r²SCAN, with Bader's analysis of the density", "program": "our DFT code", "known_error": "In our tests on over 100 crystals, our DFT code's and VASP's mean charges of an element differed by 0.01 e in the median, and by about 0.3 e at most, in perchlorates, where our DFT code's match a calculation with all the electrons."}, "notes": ["A Bader charge is not an oxidation state: in a salt it's usually smaller, and in an alloy it also counts how the atoms share the space.", "Our own script averages the atoms' charges, and gives any maximum of the density on a bond between two like atoms of a non-metal or metalloid to those atoms.", "Electrons between the atoms, as in an electride, count as an atom's unless the density has a maximum there.", "The values leave out spin–orbit coupling."], "caution": "The crystal's structure or ground state is in some doubt; see the notes after the results.", "structure": {"cell": {"a": 7.294, "b": 8.207, "c": 5.45, "beta": 99.44}, "sites": [["Mg", "2a", 0, 0, 0], ["Ag", "4i", 0.3327, 0, 0.3329], ["Au", "4h", 0, 0.165, 0.5], ["Au", "8j", 0.1672, 0.3336, 0.1656]], "relaxed_in": "r²SCAN", "starting_structure": "a calculated one from the Alexandria database"}, "values": {"mean_charges_e": {"Mg": 1.64, "Ag": 0.15, "Au": -0.33}, "mean_basin_volumes_Å3": {"Mg": 6.0, "Ag": 17.0, "Au": 20.1}}, "ground_state": {"method": "r²SCAN", "program": "our DFT code", "energy_above_hull_meV_per_atom": 67, "magnetic_order": "none"}, "notes_on_the_results": {"notes": ["The remaining notes are on the crystal's structure and ground state.", "The crystal's relaxation moved far from the starting structure.", "The crystal's structure is within 0.1 Å of space group R-3m."]}, "run_times": {"this_property": ["Our DFT code, r²SCAN single point with Bader charges (9 atoms, 540 k-points): 18 s on 16 vCPUs (Intel Xeon)."]}}